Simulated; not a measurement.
{"formula": "C8H15NO6", "space_group": "P2_1", "property": "orbital make-up of the electronic states", "method": {"name": "r²SCAN+rVV10, with Löwdin's projections of the states", "program": "our DFT code", "known_error": "In our tests on 61 crystals, our DFT code and VASP agreed within 0.05 eV on a centre and 1 point on a share nine times in ten, but another choice of orbitals often changes a share by 10 to 60% of itself, and typically moves a centre by 0.1 eV, or by 0.3 for an early metal's d and 0.7 for a metal's p."}, "notes": ["Our DFT code projects the states on free atoms' orbitals, made orthogonal by Löwdin's method, and our own script averages over energy, so counts and shares are approximate.", "A shell's centre is the mean energy of the middle 80% of its filled states, over all its element's atoms, and its marks are the means around their 10% and 90% points. Its count includes its share of the bonds, so a formally empty shell has one too.", "Energies are from the valence-band top, and states are counted down to −12 eV. A shell may have gaps between its marks, so its centre is a mean and needn't be a level. Weight in a distant band can pull a mark far out, and the centre too.", "The shares of the highest filled and the lowest empty state are means over any states that are degenerate with them. Those within 0.3 eV can differ, since a flatter band nearby can outweigh that state.", "The rest of the states lies in shells that aren't named, such as most elements' outer s, or in no orbital, as between the atoms.", "The remaining notes are on the crystal's structure and ground state.", "In a crystal of molecules, the gap in r²SCAN+rVV10 was typically 35 to 45% narrower than by G₀W₀ in our tests."], "caution": "Some of these results are doubtful; see the notes after them.", "values": {"filled_shells": {"C 2p": {"electrons_per_atom": 2.5, "centre_eV": -5.54, "lower_mark_eV": -9.1, "upper_mark_eV": -2.0}, "H 1s": {"electrons_per_atom": 0.6, "centre_eV": -5.51, "lower_mark_eV": -10.0, "upper_mark_eV": -1.6}, "O 2p": {"electrons_per_atom": 4.6, "centre_eV": -3.59, "lower_mark_eV": -8.1, "upper_mark_eV": -0.7}, "N 2p": {"electrons_per_atom": 3.7, "centre_eV": -5.45, "lower_mark_eV": -10.2, "upper_mark_eV": -0.8}}, "shares_within_0.3_eV_of_the_valence_band_top_percent": {"O 2p": 68, "C 2p": 23, "H 1s": 3, "N 2p": 2, "the rest": 4}, "shares_within_0.3_eV_of_the_conduction_band_bottom_percent": {"C 2p": 55, "O 2p": 20, "N 2p": 15, "H 1s": 2, "the rest": 8}, "shares_of_the_highest_filled_state_percent": {"O 2p": 68, "C 2p": 23, "H 1s": 3, "N 2p": 2, "the rest": 3}, "shares_of_the_lowest_empty_state_percent": {"C 2p": 54, "O 2p": 20, "N 2p": 15, "H 1s": 3, "the rest": 9}}, "structure": {"cell": {"a": 4.479, "b": 15.596, "c": 6.83, "beta": 100.82}, "sites": [["C", "2a", -0.0181, 0, 0.0261], ["C", "2a", 0.0129, 0.1318, 0.3226], ["C", "2a", 0.0704, 0.2755, 0.4724], ["C", "2a", 0.0827, 0.9735, 0.2433], ["C", "2a", 0.1335, 0.6413, 0.8979], ["C", "2a", 0.1446, 0.4278, 0.1122], ["C", "2a", 0.2144, 0.0524, 0.3625], ["C", "2a", 0.4986, 0.7206, 0.1124], ["H", "2a", 0.0176, 0.8745, 0.907], ["H", "2a", 0.0262, 0.4834, 0.3479], ["H", "2a", 0.0361, 0.1646, 0.0168], ["H", "2a", 0.1187, 0.4504, 0.7021], ["H", "2a", 0.1692, 0.6263, 0.5914], ["H", "2a", 0.1771, 0.0284, 0.9723], ["H", "2a", 0.2342, 0.3277, 0.5122], ["H", "2a", 0.2674, 0.8656, 0.3543], ["H", "2a", 0.32, 0.7419, 0.1902], ["H", "2a", 0.3593, 0.4055, 0.0758], ["H", "2a", 0.3435, 0.2733, 0.8934], ["H", "2a", 0.4033, 0.2144, 0.371], ["H", "2a", 0.4305, 0.0652, 0.3145], ["H", "2a", 0.4659, 0.0071, 0.6119], ["H", "2a", 0.3837, 0.1658, 0.8083], ["O", "2a", 0.1942, 0.7806, 0.4984], ["O", "2a", 0.2083, 0.4556, 0.3147], ["O", "2a", 0.2521, 0.5626, 0.9803], ["O", "2a", 0.2677, 0.0368, 0.5713], ["O", "2a", 0.3097, 0.9095, 0.2598], ["O", "2a", 0.3716, 0.6989, 0.9103], ["N", "2a", 0.1848, 0.2085, 0.391]], "relaxed_in": "r²SCAN+rVV10", "starting_structure": "a measured one from the Crystallography Open Database"}, "ground_state": {"method": "r²SCAN+rVV10", "program": "our DFT code", "energy_above_hull_meV_per_atom": 206, "magnetic_order": "none"}, "notes_on_the_results": {"notes": ["What a shell has below the lowest energy that is counted, as in the 2s bands of N, O and F, is left out, so its count can be short. That limit may run through a band here, so the marks and centres of H 1s and N 2p may depend on it."]}, "run_times": {"this_property": ["Our DFT code, r²SCAN+rVV10 single point with density of states (60 atoms, 72 k-points, 468-point k-mesh for the density of states): 3.0 min on 16 vCPUs (Intel Xeon)."]}}